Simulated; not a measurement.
{"formula": "SrCa2SbO6", "space_group": "P1", "property": "effective masses", "method": {"name": "r²SCAN without spin–orbit coupling or phonons, as the bare bands' conductivity masses, averaged over each edge's carriers at 300 K", "program": "The DFT code and BoltzTraP2 26.3.1"}, "notes": ["A carrier's mass is the harmonic mean over directions.", "The distance to the next band is the least at one k-point, among the states within 0.1 eV of the edge.", "The moments are held in their order, which a real crystal may have lost at 300 K. Another order, even of nearly the same energy, can halve or double a heavy mass.", "Values are capped at 50 mₑ. A heavier mass is only rough, and the interpolation's noise can make it far too light.", "The remaining notes are on the crystal's structure and ground state.", "Where the moments lie on non-metals, the gap in r²SCAN can be far narrower than a hybrid functional's.", "r²SCAN can choose the wrong magnetic order, or give one to a crystal that really has none."], "caution": "Some of these results are doubtful; see the notes after them.", "structure": {"cell": {"a": 5.691, "b": 5.758, "c": 6.072, "alpha": 92.05, "beta": 117.05, "gamma": 118.68}, "sites": [["Sr", "1a", 0, 0, 0], ["Ca", "1a", 0.5375, 0.2644, 0.8211], ["Ca", "1a", 0.5703, 0.793, 0.3636], ["Sb", "1a", 0.9688, 0.4803, 0.4763], ["O", "1a", 0.0543, 0.4237, 0.188], ["O", "1a", 0.0672, 0.232, 0.6569], ["O", "1a", 0.4105, 0.817, 0.6685], ["O", "1a", 0.5394, 0.1386, 0.2163], ["O", "1a", 0.8099, 0.5893, 0.6576], ["O", "1a", 0.8271, 0.6651, 0.2081]], "relaxed_in": "r²SCAN", "starting_structure": "a calculated one from the Alexandria database"}, "values": {"electron_mass_mₑ": 41, "electron_masses_by_direction_mₑ": {"at 20° from c": 20, "at 3° from [1−11]": "over 50", "at 22° from the normal to the bc plane": "over 50"}, "electron_density_of_states_mass_mₑ": 18, "effective_density_of_conduction_states_at_300_K_per_cm3": 1.9e+21, "distance_to_the_next_conduction_band_of_its_spin_eV": 3.37, "hole_mass_mₑ": 9.7, "hole_masses_by_direction_mₑ": {"at 25° from the normal to the bc plane": 5.4, "at 16° from [01−1]": 16, "at 13° from [1−1−1]": 17}, "hole_density_of_states_mass_mₑ": 16, "effective_density_of_valence_states_at_300_K_per_cm3": 1.7e+21, "distance_to_the_next_valence_band_of_its_spin_eV": 0.01}, "ground_state": {"method": "r²SCAN", "program": "dft", "energy_above_hull_meV_per_atom": 125, "magnetic_order": "antiferromagnetic", "kind_of_order_is_decided_in_this_method": false}, "notes_on_the_results": {"notes": ["Electrons: 19.5 mₑ at 20° from c, 69 at 3° from [1−11] and 130 at 22° from the normal to the bc plane, with a harmonic mean of 40.9. Their density-of-states mass, with all bands and valleys, is 17.7 mₑ. At the edge's own wavevector, the next band of its spin lies 4.14 eV higher. Among the states within 0.1 eV of the edge, that vertical distance falls to about 3.37 eV.", "The gap of these bands, 0.67 eV, is well under HSE06's, 1.98, so their edges may be other states than the real ones, or have other shapes.", "The magnetic cell is twice as large as the crystal's primitive cell. That folds the bands, so the next band can be the same one, brought from another wavevector.", "The remaining notes are on the crystal's structure and ground state.", "The crystal's relaxation began in space group R3 with 10 atoms in the primitive cell, and didn't keep that symmetry.", "Against the structure on which the magnetic orders were first compared, the lowest one's relaxation strains the crystal by up to 2.4% and shifts atoms by up to 0.19 Å."], "on_the_method": {"known_error": "We have no test on magnets or on bands as narrow as its electrons' and holes', whose masses depend strongly on the functional, and whose real carriers often hop as small polarons."}}, "run_times": {"this_property": ["r²SCAN single point with band energies, 6 runs (20 atoms, 392 k-points, spin-polarised): from 1.9 min (bands at 2 k-points) to 4.4 min (bands at 320 k-points) on 16 vCPUs (Intel Xeon), summing to 19 min.", "BoltzTraP2, band interpolation and Boltzmann transport (20 atoms, 12 bands, 430 irreducible k-points): 13 s on 4 vCPUs (AMD EPYC).", "Together these used 5.0 vCPU-hours."]}}